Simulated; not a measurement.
{"formula": "Na2CaVCl6", "space_group": "R3", "property": "relaxed structure and formation energy", "method": {"name": "r²SCAN+U (U = 1 eV on V)", "program": "dft", "known_error": "On oxides and halides with a U in our tests, it missed measured formation enthalpies by 0.03 eV per atom and volumes by 1% on average. Its competing phases and elements may have used any of our builds. Put on one zero, their energies agreed within 0.13 meV per atom in nine of ten, but about one magnetic run in fifty ended in another state."}, "notes": ["A learned potential took the relaxation's first steps, and DFT finished it. No distortion of lower symmetry was looked for, except any that an order of spins or orbitals brings, so the crystal may be unstable against one.", "The hull is built from a list of measured and predicted phases of these elements, in the same method. Most of those were relaxed by a learned potential and then loosely by DFT, which in a few left the potential's cell as it was.", "The energies of the metals with a U, and of O₂, F₂ and Cl₂, each have a shift that is fitted to measured formation enthalpies.", "A label such as Na1 counts that element's sites, in the structure's order.", "The formation energy is relative to bcc Na, fcc Ca, V's fitted energy and Cl₂'s fitted energy.", "Our list of phases has no other structure of this formula, so none was compared.", "In our tests on five chlorides and bromides, the gap in r²SCAN with a U was up to 1.5 eV too narrow.", "r²SCAN+U can choose the wrong magnetic order, or give one to a crystal that really has none."], "caution": "Some of these results are doubtful; see the notes after them.", "structure": {"cell": {"a": 6.808, "c": 18.112}, "sites": [["Na", "3a", 0, 0, 0], ["Na", "3a", 0, 0, 0.4959], ["Ca", "3a", 0, 0, 0.1997], ["V", "3a", 0, 0, 0.6957], ["Cl", "9b", 0.0038, 0.3764, 0.4379], ["Cl", "9b", 0.0515, 0.689, 0.2771]], "relaxed_in": "r²SCAN+U (U = 1 eV on V)", "before_relaxation": {"source": "a calculated one from the Alexandria database", "space_group": "R3", "cell": {"a": 6.865, "c": 18.136}, "sites": [["Na", "3a", 0, 0, 0], ["Na", "3a", 0, 0, 0.4956], ["Ca", "3a", 0, 0, 0.202], ["V", "3a", 0, 0, 0.6977], ["Cl", "9b", 0.0071, 0.3834, 0.44], ["Cl", "9b", 0.0574, 0.6939, 0.2802]]}}, "values": {"formation_energy_eV_per_atom": -2.112, "energy_above_hull_meV_per_atom": 27, "band_gap_eV": 3.3, "gap_is_direct": true, "least_direct_gap_eV": 3.3, "density_g_per_cm3": 2.4, "volume_Å3_per_atom": 24.23, "magnetic_order": "ferromagnetic", "kind_of_order_is_decided_in_this_method": false, "net_moment_μB_per_formula_unit": 3.0, "dimensions_of_bonding": 3, "is_polar": true, "nearest_neighbours_Å": {"V–Cl": 2.53, "Ca–Cl": 2.7, "Na–Cl": 2.72}, "neighbours": {"Na1": "6 Cl (3 at 2.72 and 3 at 2.88 Å) [NaCl₆ octahedron, angles 78 to 107°]", "Na2": "6 Cl (3 at 2.76 and 3 at 2.88 Å) [NaCl₆ octahedron, angles 74 to 106°]", "Ca": "6 Cl (3 at 2.70 and 3 at 2.77 Å) [CaCl₆ octahedron, angles 85 to 96°]", "V": "6 Cl at 2.53 Å [VCl₆ octahedron, angles 87 to 93°]", "Cl1": "1 V at 2.53 Å, 2 Na at 2.76 and 2.88 Å and 1 Ca at 2.77 Å", "Cl2": "1 V at 2.53 Å, 1 Ca at 2.70 Å and 2 Na at 2.72 and 2.88 Å"}, "shortest_distances_of_other_pairs_Å": {"Na–Ca": 3.62, "Na–V": 3.62}, "lowest_mixture_of_other_formulas": [{"formula": "Na6VCl8", "space_group": "Fm-3m", "share_of_atoms": 0.5, "formation_energy_eV_per_atom": -1.996, "structure_is_by_analogy": true}, {"formula": "CaCl2", "space_group": "Pbcn", "share_of_atoms": 0.3, "formation_energy_eV_per_atom": -2.724, "structure_is_from": "the Materials Project"}, {"formula": "VCl2", "space_group": "P-3m1", "share_of_atoms": 0.2, "formation_energy_eV_per_atom": -1.615, "structure_is_from": "the Materials Project"}], "energy_above_that_mixture_meV_per_atom": 27}, "notes_on_the_results": {"notes": ["The lowest orders that were compared lie within 1 meV per magnetic atom of each other, so in this method the crystal would order only below about 10 K, if at all, unless other pairs of spins couple more strongly.", "Through its 6 Cl, Na1 shares a face with 1 Ca, edges with 3 V, and corners with 6 Na (Na–Cl–Na 121 to 126°) and 3 Ca. Through its 6 Cl, Na2 shares a face with 1 V, edges with 3 Ca, and corners with 6 Na (Na–Cl–Na 121 to 126°) and 3 V. Through its 6 Cl, Ca shares a face with 1 Na, edges with 3 Na, and corners with 3 Na and 6 V. Through its 6 Cl, V shares a face with 1 Na, edges with 3 Na, and corners with 3 Na and 6 Ca.", "The magnetic order is undecided, since the lowest states are too close to rank with confidence.", "The gap depends on the order: in r²SCAN+U and on the same k-points, another state, with opposed spins and no net moment, has a gap that is 0.09 eV wider.", "Occupations of the d shells' natural orbitals, out of 1 for each spin, with U = 1 eV on V: V, majority 0.99 × 3, 0.14 × 2 and minority 0.12 × 2, 0.03 × 3.", "The band gap is direct, at the zone-boundary point k = (0, 0.5, 1). Both edges of the gap belong to the majority spin. Here k is in the reciprocal axes of the conventional cell."]}, "run_times": {"relaxation_and_ground_state": ["The learned potential PET-OMat, first guess at the structure, which DFT may not use (10 atoms): 7 s on 4 vCPUs (Intel Xeon).", "r²SCAN+U single point, 5 runs: from 7 s (10 atoms, 50 k-points, light settings) to 17 s (10 atoms, 4×4×4 k-mesh, spin-polarised, light settings) on 4 vCPUs, summing to 67 s.", "r²SCAN+U single point, 5 runs (spin-polarised): from 14 s (20 atoms, 32 k-points, light settings) to 37 s (20 atoms, 100 k-points) on 16 vCPUs (Intel Xeon), summing to 1.9 min.", "r²SCAN+U relaxation (10 atoms, 50 k-points, spin-polarised, 5 steps): 10 s on 16 vCPUs (Intel Xeon).", "r²SCAN+U single point with band energies, 2 runs (10 atoms, 200 k-points, spin-polarised): 18 s (bands at 22 k-points) and 23 s (bands at 40 k-points) on 16 vCPUs (Intel Xeon).", "Together these used 49 vCPU-minutes."]}}